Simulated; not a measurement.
{"formula": "ZrSb2", "space_group": "I4/mcm", "property": "relaxed structure and formation energy", "method": {"name": "r²SCAN", "program": "dft", "known_error": "On compounds other than oxides and halides in our tests, it missed measured formation enthalpies by 0.06 eV per atom and volumes by 1.6% on average. Its competing phases and elements may have used any of our builds. Put on one zero, their energies agreed within 0.13 meV per atom in nine of ten, but about one magnetic run in fifty ended in another state."}, "notes": ["A learned potential took the relaxation's first steps, and DFT finished it. No distortion of lower symmetry was looked for, except any that an order of spins or orbitals brings, so the crystal may be unstable against one.", "The values with spin–orbit coupling rest on a further run, with no atom moved. All the others leave it out.", "The hull is built from a list of measured and predicted phases of these elements, in the same method. Most of those were relaxed by a learned potential and then loosely by DFT, which in a few left the potential's cell as it was.", "In our tests the cohesive energies of 22 transition metals missed by 0.4 eV per atom on average, and a compound carries its elements' errors in proportion.", "The states at the Fermi level are averaged over about 0.1 eV.", "The formation energy is relative to ω-Zr (lower in r²SCAN than its usual form) and rhombohedral Sb."], "structure": {"cell": {"a": 6.834, "c": 6.28}, "sites": [["Zr", "4a", 0, 0, 0.25], ["Sb", "8h", 0.1472, 0.6472, 0]], "relaxed_in": "r²SCAN", "before_relaxation": {"source": "a calculated one from the Alexandria database", "space_group": "I4/mcm", "cell": {"a": 6.869, "c": 6.246}, "sites": [["Zr", "4a", 0, 0, 0.25], ["Sb", "8h", 0.1482, 0.6482, 0]]}}, "values": {"formation_energy_eV_per_atom": -0.604, "energy_above_hull_meV_per_atom": 32, "cohesive_energy_eV_per_atom": 4.2, "band_gap_eV": 0.0, "states_at_fermi_level_per_eV_per_atom": 0.12, "unenhanced_sommerfeld_coefficient_mJ_per_K2_per_mol_of_atoms": 0.29, "density_g_per_cm3": 7.58, "volume_Å3_per_atom": 24.44, "magnetic_order": "none", "formation_energy_with_spin_orbit_eV_per_atom": -0.604, "band_gap_with_spin_orbit_eV": 0.0, "states_at_fermi_level_with_spin_orbit_per_eV_per_atom": 0.13, "dimensions_of_bonding": 3, "is_polar": false, "nearest_neighbours_Å": {"Sb–Sb": 2.84, "Zr–Sb": 3.05}, "neighbours": {"Zr": "8 Sb at 3.05 Å and 2 Zr at 3.14 Å", "Sb": "1 Sb at 2.84 Å and 4 Zr at 3.05 Å"}, "lowest_mixture_of_other_formulas": [{"formula": "Zr5Sb9", "space_group": "P4/n", "share_of_atoms": 0.933, "formation_energy_eV_per_atom": -0.663, "structure_is_by_analogy": true}, {"formula": "Sb", "share_of_atoms": 0.067}], "energy_above_that_mixture_meV_per_atom": 14}, "measured": ["Measured on ZrSb2 (Pnnm): volume 24.13 Å³/atom (diffraction)."], "notes_on_the_results": {"notes": ["The crystal lies 32 meV per atom above another structure of this formula, a measured one (COD 1540268) in space group Pnnm. That structure has a formation energy of −0.637 eV per atom and 24.8 Å³ per atom, and is listed with 24 atoms in its primitive cell. On its own mesh of k-points, that structure's gap is zero in r²SCAN.", "The relaxed crystal is itself among the listed phases, one built by analogy with a form of TiSb₂.", "No lower state came from starting with parallel spins.", "It has no gap, as the valence and conduction bands overlap, by at least 0.59 eV.", "With spin–orbit coupling it has no gap, as the valence and conduction bands overlap by at least 0.56 eV. Without it there is none, as they overlap by at least 0.59 eV. The two overlaps come from different k-points, so a change in them needn't all be the coupling's."]}, "run_times": {"relaxation_and_ground_state": ["The learned potential PET-MAD, first guess at the structure, which DFT may not use (6 atoms): 11 s on 4 vCPUs (AMD EPYC).", "r²SCAN single point, 5 runs (6 atoms): from 6 s to 11 s (both of those: 6×6×6 k-mesh, spin-polarised, light settings) on 4 vCPUs (AMD EPYC), summing to 40 s.", "r²SCAN relaxation (6 atoms, 256 k-points, 5 steps): 13 s on 4 vCPUs (AMD EPYC).", "r²SCAN single point with band energies, 3 runs (6 atoms, 7×7×7 k-mesh): from 6 s (bands at 11 k-points) to 14 s (bands at 149 k-points) on 4 vCPUs (AMD EPYC), summing to 28 s.", "r²SCAN single point with band energies (6 atoms, 7×7×7 k-mesh, bands at 465 k-points): 9 s on 16 vCPUs (AMD EPYC).", "r²SCAN single point with density of states (6 atoms, 5×5×5 k-mesh, 10×10×10 k-mesh for the density of states): 10 s on 4 vCPUs (AMD EPYC).", "r²SCAN+SOC single point with density of states (6 atoms, 5×5×5 k-mesh, 10×10×10 k-mesh for the density of states): 11 s on 16 vCPUs (AMD EPYC).", "r²SCAN+SOC single point with band energies (6 atoms, 5×5×5 k-mesh, bands at 11 k-points): 9 s on 4 vCPUs (AMD EPYC).", "Together these used 13 vCPU-minutes."]}}